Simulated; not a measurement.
{"formula": "CdZn3Te4", "space_group": "P-43m", "property": "point defect", "of": {"defect": "Li on Cd's site"}, "method": {"name": "DD-RSH-CAM supercell at one k-point, with the atoms held where r²SCAN+rVV10 left them after a search in PBEsol, and corrected for its size", "program": "VASP 6.6.1, with our DFT code for the band gap and the permittivities, and pydefect 0.10.1 for the correction", "known_error": "Four deep acceptors' levels were 0.4 to 1.2 eV deeper than measured."}, "notes": ["Charges from +1 to −1 were calculated, in a supercell of 48 atoms whose images lie 10.7 Å apart. There, at one mean-value k-point, away from Γ, VASP relaxed eight defect structures with PBEsol, and then, with r²SCAN+rVV10, the best at each charge that the defect held. A relaxation stops, often at its first step in the second functional, once it is predicted to gain under 4 meV more in the first or 8 meV in the second, and that gain is counted. One that runs out of steps may have up to 50 meV left. The size correction (after Kumagai and Oba) uses a static permittivity of 10.5.", "Only the nearest neighbours are listed, so longer bonds may be left out.", "A shallow level's depth isn't the hybrid's own, since the model takes its mass and permittivity from the study in r²SCAN.", "The remaining notes are on the crystal's structure and ground state.", "The gap in r²SCAN+rVV10 is typically 20 to 30% too narrow, by our tests.", "With spin–orbit coupling a gap in r²SCAN+rVV10 is usually too narrow, so it needn't be nearer the real one than the gap without."], "caution": "Some of these results are doubtful; see the notes after them.", "structure": {"cell": {"a": 6.192}, "sites": [["Cd", "1a", 0, 0, 0], ["Zn", "3c", 0, 0.5, 0.5], ["Te", "4e", 0.2598, 0.2598, 0.2598]], "relaxed_in": "r²SCAN+rVV10", "starting_structure": "an ordered model of a disordered alloy, made by putting other elements into a structure from the Materials Project or the Crystallography Open Database and relaxing it with the learned potential PET-OMat"}, "values": {"host_band_gap_eV": 2.5, "stable_charges": [0, -1], "transition_levels": [{"charges": "0/-1", "above_valence_band_eV": 0.08, "below_conduction_band_eV": 2.42, "kind": "shallow acceptor"}]}, "ground_state": {"method": "r²SCAN+rVV10", "program": "our DFT code", "energy_above_hull_meV_per_atom": 11, "magnetic_order": "none"}, "notes_on_the_results": {"notes": ["VASP then ran DD-RSH-CAM on three of the defect's structures and on the perfect cell, with the atoms held. Those are the states that were stable in r²SCAN or might become so, and the hybrid hasn't tested any other charge. The valence-band top is the perfect cell's highest level, moved by r²SCAN's step from its k-point to the true top, and the gap of 2.5 eV is DD-RSH-CAM's by our DFT code. These values leave out spin–orbit coupling, which narrows the ground state's gap by 0.27 eV. DD-RSH-CAM's share of exact exchange falls from 100% at short range to 13% at long range, which is the inverse of the crystal's electronic permittivity, and is half way between at 0.4 Å.", "As the Fermi level rises through the gap, the defect's charge goes from 0 to −1. (0/−1) is shallow: no deeper state of its hole was found, and a hydrogen-like model with a calculated band mass of 0.63 free-electron masses binds it by roughly 0.078 eV. No positive state was found to be stable in the gap (though the crossing (+1/−1) lies only 0.06 eV inside the valence band).", "Counting from the valence-band top, the study from r²SCAN+rVV10's energies, in HSE06's gap of 2.0 eV, has (0/−1) shallow, about 0.078 eV from the valence-band top by a hydrogen-like model.", "At a charge of −1, it has 4 Te at 2.67 Å, where Cd had 4 Te at 2.79 Å.", "In DD-RSH-CAM some of the charge is in a band at a charge of 0, so that state is left out.", "These further numbers aren't settled. A state at a charge of 0 isn't counted, since some of the charge is in a band. If it is counted, then by DD-RSH-CAM's own states, at +1, 0 and −1, (0/−1) lies 0.08 eV inside the valence band. The energy of so spread a hole depends on the cell. At its one k-point, the perfect crystal's highest filled level lies 0.50 eV below the valence-band top, and the hole gains up to 0.21 eV by exchange with itself."]}, "run_times": {"this_property": ["Our DFT code, r²SCAN DFPT permittivity and Born charges with their ground state (8 atoms, 54 k-points, 6×6×6 k-mesh for the density and further k-points of its own for the field's response): 38 s on 4 vCPUs (AMD EPYC).", "Our DFT code, RPA@r²SCAN dielectric matrix at one q-point with its ground state (8 atoms, 4 k-points, 990 empty bands, 150 eV screening cutoff): 32 s on 16 vCPUs (Intel Xeon).", "Our DFT code, DD-RSH-CAM single point (8 atoms, 54 k-points): 20 s on 16 vCPUs (Intel Xeon 6975P-C).", "Our DFT code, DD-RSH-CAM's screened stand-in single point with band energies (8 atoms, 54 k-points, bands at 1 k-point): 28 s on 16 vCPUs (AMD EPYC).", "Our DFT code, r²SCAN single point, 2 runs (8 atoms): 6 s (54 k-points) and 10 s (256 k-points) on 4 vCPUs (AMD EPYC).", "Our DFT code, r²SCAN single point with band energies, 3 runs (8 atoms): from 6 s (5×5×5 k-mesh, bands at 4 k-points) to 10 s (54 k-points, bands at 19 k-points) on 4 vCPUs (AMD EPYC), summing to 25 s.", "Our DFT code, HSE06 single point with band energies (8 atoms, 54 k-points, bands at 1 k-point): 18 s on 16 vCPUs (AMD EPYC).", "Our DFT code, r²SCAN DFPT Γ-point phonons, permittivity and Born charges with their ground state (8 atoms, 54 k-points, 6×6×6 k-mesh for the density and further k-points of its own for the field's response): 75 s on 4 vCPUs (AMD EPYC).", "pydefect, finite-size charge corrections, 13 runs: 1 to 3 s each on 4 vCPUs, summing to 27 s.", "Its runs, timed or not, include those on the perfect crystal, and the semilocal search for the defect's structures."]}}